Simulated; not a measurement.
{"formula": "Ce2YN3", "space_group": "Immm", "property": "Bader charges", "method": {"name": "r²SCAN, with Bader's analysis of the density", "program": "our DFT code", "known_error": "In our tests on over 100 crystals, our DFT code's and VASP's mean charges of an element differed by 0.01 e in the median, and by about 0.3 e at most, in perchlorates, where our DFT code's match a calculation with all the electrons."}, "notes": ["A Bader charge is not an oxidation state: in a salt it's usually smaller, and in an alloy it also counts how the atoms share the space.", "Our own script averages the atoms' charges, and gives any maximum of the density on a bond between two like atoms of a non-metal or metalloid to those atoms.", "Electrons between the atoms, as in an electride, count as an atom's unless the density has a maximum there.", "The remaining notes are on the crystal's structure and ground state.", "r²SCAN leaves the 4f electron of trivalent Ce at the Fermi level, which can make an insulator a metal. A partly filled 4f shell has several states in r²SCAN, and a calculation can end in one that is up to 0.1 eV per atom above the lowest.", "r²SCAN can give a metal moments that are too large, or that the real one lacks, and can choose the wrong order."], "caution": "The crystal's structure or ground state is in some doubt; see the notes after the results.", "values": {"mean_charges_e": {"Ce": 1.78, "Y": 1.91, "N": -1.82}, "mean_basin_volumes_Å3": {"Ce": 17.8, "Y": 13.7, "N": 15.2}}, "structure": {"cell": {"a": 3.548, "b": 5.015, "c": 10.665}, "sites": [["Ce", "4i", 0, 0, 0.3337], ["Y", "2a", 0, 0, 0], ["N", "2d", 0.5, 0, 0.5], ["N", "4j", 0.5, 0, 0.1634]], "relaxed_in": "r²SCAN", "starting_structure": "a calculated one from the Alexandria database"}, "ground_state": {"method": "r²SCAN", "program": "our DFT code", "energy_above_hull_meV_per_atom": 19, "magnetic_order": "ferromagnetic", "kind_of_order_is_decided_in_this_method": false}, "notes_on_the_results": {"notes": ["The remaining notes are on the crystal's structure and ground state.", "The magnetic order is undecided, since the lowest states are too close to rank with confidence."]}, "run_times": {"this_property": ["Our DFT code, r²SCAN single point with Bader charges (6 atoms, 1,024 k-points, spin-polarised): 39 s on 16 vCPUs (Intel Xeon)."]}}